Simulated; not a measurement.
{"formula": "Y6UO12", "space_group": "R-3", "property": "large polarons", "method": {"name": "r²SCAN, by Fröhlich's model and Feynman's solution of it, from the band masses, the Born charges and the vibrations at Γ", "program": "dft", "known_error": "In our tests on six simple semiconductors and halides, the electrons' coupling lay within 20% of the value that follows from measurements in five (listed by Devreese, arXiv:cond-mat/0004497) and was half of it in CuCl (whose measured phonon we took from memory), and holes, edges of d or f bands and compounds of Pb, Bi or Po weren't tested."}, "notes": ["Spin–orbit coupling is left out. Where an edge is made of the levels of U, other than s levels, it can change that carrier's mass severalfold, and the other values change with the mass.", "Masses are in electron masses, at the polar phonons' energy from each band edge, and α is the Fröhlich coupling. The model leaves out short-range forces, which can trap a carrier whatever its α.", "Here k is in the reciprocal vectors of the cell that is given.", "The remaining notes are on the crystal's structure and ground state.", "Where empty 5f levels set the gap, that in r²SCAN can be far narrower than a hybrid functional's, and we haven't tested it against measurement.", "With spin–orbit coupling a gap in r²SCAN is usually too narrow, so it needn't be nearer the real one than the gap without."], "structure": {"cell": {"a": 9.945, "c": 9.373}, "sites": [["Y", "18f", 0.0376, 0.2511, 0.6417], ["U", "3a", 0, 0, 0], ["O", "18f", 0.03, 0.2205, 0.3978], ["O", "18f", 0.0358, 0.1958, 0.887]], "relaxed_in": "r²SCAN", "starting_structure": "a calculated one from the Materials Project"}, "values": {"electron_frohlich_coupling": 11.9, "electron_polaron_binding_meV": null, "electron_polaron_mass_m_e": null, "hole_frohlich_coupling": null, "hole_polaron_binding_meV": null, "hole_polaron_mass_m_e": null, "mean_longitudinal_polar_phonon_meV": 68}, "ground_state": {"method": "r²SCAN", "program": "dft", "energy_above_hull_meV_per_atom": 0, "magnetic_order": "none"}, "notes_on_the_results": {"notes": ["ε∞ is 4.15 and ε₀ is 15.1, and 1/ε∞ − 1/ε₀, as a mean over directions, is 0.175. The longitudinal polar modes that screen most lie between 47 and 83 meV.", "Electrons, at the zone-boundary point k = (0, 1, 0.5): the conductivity mass is 85, and α uses ⟨√m⟩² = 22. Summed over the polar modes, α is 11.92, and with a mean phonon of 68 meV the length √(ħ/2mω) is 1.6 Å. The polaron is bound by 1220 meV, and its mass is 23000. The polaron's binding and mass count as no value, since so strongly coupled a carrier may well trap itself and hop, which a large polaron's model doesn't describe. Many carriers would lie further from the edge than the band was followed, so the conductivity mass and the polaron's mass are rough.", "Holes, at a point near k = (0.54, 0.27, 0.09): the conductivity mass is 4.7, and α uses ⟨√m⟩² = 4.6. Summed over the polar modes, α is 5.39, and with a mean phonon of 68 meV the length √(ħ/2mω) is 3.5 Å. The polaron is bound by 398 meV, and its mass is 27. With the band's anisotropy, the coupling adds to the polaron's mass, to first order, as α = 6.27 would in a round band. By direction and band, the masses run from about 2.1 to 15 or more, so one mass stands for them only roughly. The polaron's mass is unsure, since at so strong a coupling it rises steeply with any error in α, and the carrier may trap itself. None of these numbers for the holes counts as a value, since in some directions their band turns back short of the energy at which its mass is fitted, so that the fitted masses jump from one direction to the next.", "Each band within 0.12 eV of an edge is calculated out to 0.4 Å⁻¹ from it, and interpolated smoothly between the calculated directions. The conductivity mass is from the carriers' mean squared speed in those bands, by Boltzmann's weights. Their kT is set to two fifths of the phonons' energy, so that a parabolic band's current would be carried at that energy.", "For the coupling and the range of masses, a band is taken as a parabola in each direction, which understates α and the polaron's mass where it flattens further out. Where it doesn't reach the phonons' energy, the parabola is fitted where it comes nearest to that, and is rough. In the coupling, a split-off band counts by its Boltzmann factor at 300 K, or is left out if it's over 0.04 eV away and flat in some direction. A polaron's mass is the conductivity mass times the factor that Feynman's whole solution gives for the ellipsoid that best fits its band."]}, "run_times": {"this_property": ["r²SCAN DFPT Γ-point phonons, permittivity and Born charges with their ground state (19 atoms, 4×4×4 k-mesh, 4×4×4 k-mesh for the field's response in a reduced basis): 7.4 min on 16 vCPUs (AMD EPYC).", "r²SCAN single point with band energies, 2 runs (19 atoms, 54 k-points): 8 s (bands at 77 k-points) and 23 s (bands at 393 k-points) on 16 vCPUs (AMD EPYC).", "Together these used 2.1 vCPU-hours."]}}